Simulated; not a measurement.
{"formula": "Pd5TlSb", "space_group": "P4/mmm", "property": "electric field gradients and quadrupole couplings", "method": {"name": "r²SCAN", "program": "our DFT code", "known_error": "In our tests on 74 crystals, 83 quadrupole couplings of various elements lay typically 10% from the measured ones, and within 25% four times in five, though small ones can be far off."}, "notes": ["The gradients are for atoms at rest. Vzz is the tensor's principal value of largest size. A coupling is the size of eQVzz/h, for the isotope's tabulated quadrupole moment Q (Stone, IAEA, INDC(NDS)-0833, 2021). A site's number counts its element's sites in the structure's order.", "Spin–orbit coupling is left out, which can move the gradients at and beside Tl and Sb. In our tests it moved some heavy elements' by next to nothing, and Bi's in Bi₂Se₃ by over half.", "We haven't compared a gradient at Tl with measurement, so the known error doesn't cover it."], "caution": "Some of these results are doubtful; see the notes after them.", "values": {"sites": {"Pd1": {"Vzz_1e21_V_per_m2": -4.66, "asymmetry": 0.0, "isotope": "105Pd", "quadrupole_coupling_size_MHz": 74.4, "highest_NQR_line_MHz": 22.3}, "Pd2": {"Vzz_1e21_V_per_m2": 3.63, "asymmetry": 0.62, "isotope": "105Pd", "quadrupole_coupling_size_MHz": 57.9, "highest_NQR_line_MHz": 16.3}, "Tl": {"Vzz_1e21_V_per_m2": -1.46, "asymmetry": 0.0}, "Sb": {"Vzz_1e21_V_per_m2": -3.85, "asymmetry": 0.0, "Vzz_axis": "along c", "isotope": "121Sb", "quadrupole_coupling_size_MHz": 50.6, "highest_NQR_line_MHz": 15.2}}}, "structure": {"cell": {"a": 4.097, "c": 7.354}, "sites": [["Pd", "1a", 0, 0, 0], ["Pd", "4i", 0, 0.5, 0.274], ["Tl", "1c", 0.5, 0.5, 0], ["Sb", "1b", 0, 0, 0.5]], "relaxed_in": "r²SCAN", "starting_structure": "a calculated one from the Open Quantum Materials Database"}, "ground_state": {"method": "r²SCAN", "program": "our DFT code", "energy_above_hull_meV_per_atom": 0, "magnetic_order": "none"}, "notes_on_the_results": {"notes": ["By Löwdin's projections, Sb's p orbital along the axis of Vzz holds 1.15 electrons, and the two across it 1.10 each on average. These counts move charge from anions to cations, so they compare only between sites with like neighbours, and to about 0.03 electron. In our tests an imbalance of under 0.2 electron followed the gradient poorly.", "The gradient at Pd1 and Pd2 is what is left of large parts that cancel. In our repeats of gradients over 0.3 × 10²¹ V/m² that passed our other checks, our DFT code's and VASP's sizes differed by over a quarter at 3 of 36 sites of Pd and 12 of 55 of Pt.", "At Pd1, Pd2 and Tl, a coarser mesh of k-points may change the gradient by up to a quarter, or by 0.04 × 10²¹ V/m² where it is small."]}, "run_times": {"this_property": ["Our DFT code, r²SCAN single point with electric field gradients (7 atoms, 3,150 k-points): 31 s on 16 vCPUs (Intel Xeon).", "Our DFT code, r²SCAN single point with electric field gradients (7 atoms, 1,452 k-points): 29 s on 4 vCPUs (Intel Xeon).", "Our DFT code, r²SCAN single point (7 atoms, 720 k-points): 29 s on 4 vCPUs (Intel Xeon).", "Together these used 12 vCPU-minutes."]}}